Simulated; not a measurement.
{"formula": "Ag2BeSiO4", "space_group": "Pca2_1", "property": "electric field gradients and quadrupole couplings", "method": {"name": "r²SCAN", "program": "dft", "known_error": "In our tests on 74 crystals, 83 quadrupole couplings of various elements lay typically 10% from the measured ones, and within 25% four times in five, though small ones can be far off."}, "notes": ["The gradients are for atoms at rest. Vzz is the tensor's principal value of largest size. A coupling is the size of eQVzz/h, for the isotope's tabulated quadrupole moment Q (Stone, IAEA, INDC(NDS)-0833, 2021). A site's number counts its element's sites in the structure's order.", "The remaining notes are on the crystal's structure and ground state.", "r²SCAN puts Cu's and Ag's filled d levels too high, so such a compound's gap is typically 0.8 to 1.5 eV too narrow, and can close."], "caution": "Some of these results are doubtful; see the notes after them.", "values": {"sites": {"Ag1": {"Vzz_1e21_V_per_m2": -6.8, "asymmetry": 0.21}, "Ag2": {"Vzz_1e21_V_per_m2": -6.82, "asymmetry": 0.06}, "Ag3": {"Vzz_1e21_V_per_m2": -6.14, "asymmetry": 0.45}, "Ag4": {"Vzz_1e21_V_per_m2": -6.39, "asymmetry": 0.54}, "Be1": {"Vzz_1e21_V_per_m2": -0.055, "asymmetry": 0.29, "isotope": "9Be", "quadrupole_coupling_size_MHz": 0.071, "highest_NQR_line_MHz": 0.036}, "Be2": {"Vzz_1e21_V_per_m2": 0.04, "asymmetry": 0.4, "isotope": "9Be", "quadrupole_coupling_size_MHz": 0.052, "highest_NQR_line_MHz": 0.027}, "Si1": {"Vzz_1e21_V_per_m2": -0.33, "asymmetry": 0.39}, "Si2": {"Vzz_1e21_V_per_m2": 0.43, "asymmetry": 0.43}, "O1": {"Vzz_1e21_V_per_m2": 4.35, "asymmetry": 0.33, "Vzz_axis": "towards a neighbouring Si", "isotope": "17O", "quadrupole_coupling_size_MHz": 2.69, "highest_NQR_line_MHz": 0.791}, "O2": {"Vzz_1e21_V_per_m2": 4.46, "asymmetry": 0.24, "Vzz_axis": "towards a neighbouring Si", "isotope": "17O", "quadrupole_coupling_size_MHz": 2.76, "highest_NQR_line_MHz": 0.82}, "O3": {"Vzz_1e21_V_per_m2": 4.11, "asymmetry": 0.37, "Vzz_axis": "towards a neighbouring Si", "isotope": "17O", "quadrupole_coupling_size_MHz": 2.54, "highest_NQR_line_MHz": 0.745}, "O4": {"Vzz_1e21_V_per_m2": 4.11, "asymmetry": 0.35, "Vzz_axis": "towards a neighbouring Si", "isotope": "17O", "quadrupole_coupling_size_MHz": 2.54, "highest_NQR_line_MHz": 0.745}, "O5": {"Vzz_1e21_V_per_m2": 4.3, "asymmetry": 0.82, "Vzz_axis": "towards a neighbouring Si", "isotope": "17O", "quadrupole_coupling_size_MHz": 2.66, "highest_NQR_line_MHz": 0.724}, "O6": {"Vzz_1e21_V_per_m2": 4.37, "asymmetry": 0.6, "Vzz_axis": "towards a neighbouring Si", "isotope": "17O", "quadrupole_coupling_size_MHz": 2.7, "highest_NQR_line_MHz": 0.764}, "O7": {"Vzz_1e21_V_per_m2": 4.52, "asymmetry": 0.85, "Vzz_axis": "towards a neighbouring Si", "isotope": "17O", "quadrupole_coupling_size_MHz": 2.8, "highest_NQR_line_MHz": 0.759}, "O8": {"Vzz_1e21_V_per_m2": 4.66, "asymmetry": 0.65, "Vzz_axis": "towards a neighbouring Si", "isotope": "17O", "quadrupole_coupling_size_MHz": 2.89, "highest_NQR_line_MHz": 0.809}}}, "structure": {"cell": {"a": 10.041, "b": 4.912, "c": 14.408}, "sites": [["Ag", "4a", 0.0056, 0.0174, 0], ["Ag", "4a", 0.0073, 0.5003, 0.3813], ["Ag", "4a", 0.2433, 0.0108, 0.6297], ["Ag", "4a", 0.2401, 0.5018, 0.7493], ["Be", "4a", 0.0053, 0.0327, 0.2505], ["Be", "4a", 0.2393, 0.4909, 0.5057], ["Si", "4a", 0.0095, 0.5334, 0.1312], ["Si", "4a", 0.2435, -0.0077, 0.8766], ["O", "4a", 0.0078, 0.7884, 0.6554], ["O", "4a", 0.0079, 0.2879, 0.7258], ["O", "4a", 0.1046, 0.3717, 0.5564], ["O", "4a", 0.1145, 0.8709, 0.821], ["O", "4a", 0.1496, 0.1018, 0.2996], ["O", "4a", 0.1578, 0.5905, 0.0876], ["O", "4a", 0.1959, 0.2441, 0.9434], ["O", "4a", 0.1938, 0.7468, 0.4393]], "relaxed_in": "r²SCAN", "starting_structure": "a calculated one from the Materials Project"}, "ground_state": {"method": "r²SCAN", "program": "dft", "energy_above_hull_meV_per_atom": 26, "magnetic_order": "none"}, "notes_on_the_results": {"notes": ["By Löwdin's projections, O2's p orbital along the axis of Vzz holds 1.62 electrons, and the two across it 1.76 each on average; O7's p orbital along the axis of Vzz holds 1.62 electrons, and the two across it 1.76 each on average; O8's p orbital along the axis of Vzz holds 1.61 electrons, and the two across it 1.76 each on average. These counts move charge from anions to cations, so they compare only between sites with like neighbours, and to about 0.03 electron. In our tests an imbalance of under 0.2 electron followed the gradient poorly.", "Where the asymmetry is near 1, Vzz's sign and axis say little."]}, "run_times": {"this_property": ["r²SCAN single point with electric field gradients (64 atoms, 60 k-points): 53 s on 16 vCPUs (AMD EPYC).", "r²SCAN single point (64 atoms, 60 k-points): 71 s on 16 vCPUs (AMD EPYC).", "Together these used 33 vCPU-minutes."]}}